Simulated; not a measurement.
{"material": "amorphous As₃₂Ge₃₂Te₃₆", "family": "selector and phase-change alloys", "design": {"base": "Te", "second": "Ge", "second_percent": 32, "third": "As", "third_percent": 32, "fourth": null, "fourth_percent": 0}, "nominal_atomic_percent": {"As": 32.0, "Ge": 32.0, "Te": 36.0}, "method": "One cell of this glass, which learned potentials quenched from the melt and DFT then relaxed. One cell's values scatter about the glass's. The melts were cooled under a load, which was chosen to bring six trial glasses near their measured densities. So fast a quench leaves more disorder than a real glass has, and the composition may really crystallise or unmix. VASP then calculated the cells in r²SCAN+rVV10 at one k-point, without spin. A cell counts as relaxed if no force is over 0.15 eV/Å. A learned potential proposes how the ions follow a strain or a field, and directions in which it slides are pinned. That can leave one cell's modulus a fifth too high. The moduli are Voigt's averages, an upper bound. Neighbours are counted within 0.4 Å of the sum of their covalent radii but not across four-membered rings, and their means are over the atoms. The mean bond length averages each kind of bond's median. The formation energy is from the elements' crystals and molecules, whose runs had their own cutoff and k-meshes, with no correction. The electrons' responses are plain r²SCAN's. The spectrum is of independent electrons on a finer mesh, with the empty bands raised by HSE06's shift. Tauc's line is fitted where α is 100,000 to 400,000 per cm. The index is at 1550 nm, from that spectrum alone. The index leaves out the defects' absorption, below the Tauc gap or under 0.25 eV in r²SCAN. A nearly gapless cell's index can be a fifth from the others'.", "check_against_measurements": {"summary": "Against measurements on chalcogenide films and glasses, this method's mean error, and its root-mean-square error in a change, were: density 3% low and 4% (32 cases, and 1 with no value); Young's modulus 14% low and 20% (32 cases); index 7% high and 11% (18 cases); dielectric constant κ 4% high and 24% (8 cases, and 2 with no value); Tauc gap 22% low and 29% (27 cases). Over amorphous materials of all sorts, they were 1% high and 2% for 50 bond lengths, and 1% high and 13% for 53 coordination numbers. Between like materials the Tauc gap did no better than predicting no change. There were too few cases to judge dielectric constant κ. No formation energy or thermal conductivity was compared.", "properties": {"density": {"bar": "met", "least_change_taken_as_resolved": "10%"}, "Young's modulus": {"bar": "missed, with an error in a change of 20%, against a bar of 13% and 44% for predicting no change", "least_change_taken_as_resolved": "22%"}, "refractive index": {"bar": "missed, with an error in a change of 11%, against a bar of 3.5% and 22% for predicting no change", "least_change_taken_as_resolved": "13%"}, "mean bond length": {"bar": "missed, with an error in a change of 2.7% among films, against a bar of 2% and 22% for predicting no change", "least_change_taken_as_resolved": "4%"}, "mean coordination number": {"bar": "missed, with an error in a change of 13% (15% among films), against a bar of 10% and 69% for predicting no change", "least_change_taken_as_resolved": "17%"}}, "failed": {"Tauc gap, between like materials": "an error in a change of 29%, against a bar of 9% and 24% for predicting no change"}}, "atoms_in_the_cell": {"As": 32, "Ge": 32, "Te": 36}, "density_g_per_cm3": 5.241, "youngs_modulus_gpa": 28.331, "mean_coordination": 3.0, "mean_bond_length_angstrom": 2.589, "formation_energy_ev_per_atom": 0.085, "refractive_index": 4.438, "tauc_gap_ev": 0.391, "bulk_modulus_gpa": 20.082, "shear_modulus_gpa": 11.199, "hse06_gap_between_levels_at_gamma_ev": 0.593, "failures": ["It gave no response to a field. Its ε∞ was very uneven or far too large, as a level in the gap can make it, and is left out."], "structure_from_the_learned_potential": {"cubic_cell_side_angstrom": 14.367, "positions_angstrom": {"As": [[7.34, 7.772, 3.501], [4.109, 5.966, 1.549], [9.64, 2.498, 13.832], [1.01, 13.868, 1.628], [9.467, 11.94, 12.539], [10.081, 7.513, 5.549], [12.015, 1.905, 7.552], [11.889, 11.976, 12.04], [11.438, 10.797, 9.887], [2.135, 9.699, 8.193], [9.449, 7.924, 7.9], [3.965, 0.483, 10.512], [3.286, 6.222, 10.109], [5.43, 4.368, 2.87], [2.01, 6.143, 2.821], [5.894, 8.856, 9.214], [11.958, 0.024, 11.399], [3.149, 3.745, 12.555], [8.911, 9.707, 13.445], [8.785, 12.92, 8.953], [12.982, 9.75, 6.432], [10.697, 4.124, 12.279], [12.539, 7.485, 5.505], [11.925, 1.889, 3.198], [11.172, 12.636, 8.206], [6.787, 3.521, 11.288], [3.036, 11.527, 9.676], [10.084, 11.218, 4.532], [13.349, 5.844, 7.204], [10.646, 10.598, 6.883], [13.25, 2.17, 0.179], [8.989, 10.877, 10.349]], "Ge": [[12.531, 10.898, 4.317], [9.821, 5.059, 5.416], [5.542, 4.295, 13.363], [3.443, 0.687, 6.079], [4.453, 2.886, 10.664], [4.982, 12.003, 7.843], [13.222, 14.264, 2.59], [6.417, 6.888, 5.621], [1.548, 0.738, 9.856], [14.199, 5.378, 14.093], [7.477, 5.627, 2.338], [3.862, 10.915, 11.959], [9.701, 0.325, 10.377], [11.435, 0.813, 13.699], [4.504, 0.305, 1.734], [5.051, 9.611, 0.664], [0.764, 6.286, 10.502], [7.209, 8.629, 7.176], [13.123, 3.657, 12.651], [3.77, 7.887, 8.383], [6.954, 10.949, 14.338], [11.66, 0.684, 5.373], [11.998, 4.045, 6.283], [8.306, 0.215, 2.679], [5.252, 11.931, 4.091], [0.397, 0.367, 13.677], [3.988, 7.019, 6.0], [13.416, 9.267, 12.66], [8.878, 5.656, 8.817], [5.103, 7.995, 2.521], [12.543, 8.923, 0.656], [10.446, 6.152, 13.768]], "Te": [[12.366, 6.308, 1.35], [5.944, 12.432, 12.416], [7.623, 6.111, 14.111], [13.624, 13.238, 5.066], [2.939, 1.245, 13.344], [3.766, 4.219, 8.526], [1.345, 4.007, 1.371], [9.387, 13.754, 5.143], [9.59, 2.178, 8.509], [4.551, 8.521, 12.735], [1.056, 7.399, 13.04], [12.012, 5.966, 9.415], [6.978, 6.698, 10.389], [14.12, 10.093, 2.396], [13.561, 3.602, 4.248], [3.497, 8.99, 4.35], [5.961, 0.338, 4.142], [11.333, 13.186, 1.068], [2.485, 5.031, 5.187], [7.905, 1.22, 12.255], [5.371, 0.335, 8.166], [10.095, 9.513, 1.416], [0.09, 8.624, 9.357], [3.254, 11.286, 1.483], [7.623, 11.981, 2.235], [7.116, 11.078, 6.099], [9.518, 4.175, 2.987], [11.22, 7.89, 11.889], [3.059, 12.395, 5.968], [1.865, 11.731, 13.414], [2.358, 1.197, 3.132], [1.129, 1.332, 7.364], [6.056, 2.582, 1.031], [7.44, 4.626, 6.536], [0.166, 3.051, 10.473], [0.699, 12.616, 10.416]]}}, "structure_relaxed_by_dft": {"cubic_cell_side_angstrom": 14.344, "positions_angstrom": {"As": [[7.35, 7.79, 3.454], [4.1, 5.972, 1.507], [9.612, 2.508, 13.798], [0.991, 13.775, 1.507], [9.476, 11.909, 12.571], [10.142, 7.456, 5.38], [12.036, 1.932, 7.582], [11.933, 11.946, 12.023], [11.424, 10.71, 9.92], [2.21, 9.536, 8.182], [9.524, 7.888, 7.774], [3.891, 0.383, 10.46], [3.593, 6.114, 10.153], [5.403, 4.376, 2.866], [2.025, 6.128, 2.859], [5.984, 8.888, 9.205], [11.928, 0.006, 11.35], [3.068, 3.719, 12.503], [8.879, 9.651, 13.42], [8.725, 12.863, 8.981], [12.848, 9.771, 6.554], [10.626, 4.15, 12.217], [12.61, 7.514, 5.513], [11.928, 1.946, 3.205], [11.108, 12.529, 8.224], [6.747, 3.48, 11.211], [3.026, 11.426, 9.554], [10.083, 11.292, 4.468], [13.328, 5.84, 7.244], [10.485, 10.563, 6.835], [13.259, 2.123, 0.075], [8.962, 10.822, 10.397]], "Ge": [[12.556, 10.995, 4.416], [9.818, 4.999, 5.347], [5.466, 4.288, 13.322], [3.342, 0.745, 6.082], [4.403, 2.761, 10.656], [5.006, 12.038, 7.834], [13.222, 14.285, 2.513], [6.435, 6.925, 5.577], [1.35, 0.718, 10.066], [14.111, 5.341, 14.226], [7.479, 5.605, 2.351], [3.807, 10.879, 11.884], [9.661, 0.314, 10.353], [11.398, 0.798, 13.659], [4.558, 0.168, 1.865], [5.008, 9.674, 0.671], [1.121, 6.239, 10.562], [7.263, 8.632, 7.142], [13.037, 3.757, 12.648], [3.914, 7.797, 8.382], [6.933, 10.975, 14.264], [11.742, 0.736, 5.377], [11.963, 4.056, 6.301], [8.27, 0.371, 2.659], [5.243, 11.884, 4.104], [0.413, 0.305, 13.482], [4.018, 6.984, 5.983], [13.393, 9.224, 12.618], [8.946, 5.631, 8.746], [5.093, 8.018, 2.499], [12.502, 8.955, 0.675], [10.372, 6.118, 13.779]], "Te": [[12.253, 6.374, 1.43], [5.826, 12.495, 12.411], [7.61, 6.056, 14.108], [13.741, 13.326, 4.999], [2.933, 1.284, 13.411], [3.662, 4.099, 8.508], [1.336, 3.947, 1.486], [9.457, 13.783, 5.12], [9.545, 2.094, 8.414], [4.581, 8.513, 12.703], [1.072, 7.3, 13.116], [11.995, 6.202, 9.469], [7.147, 6.779, 10.35], [14.041, 10.126, 2.458], [13.548, 3.682, 4.261], [3.451, 8.967, 4.347], [5.984, 0.3, 4.278], [11.246, 13.201, 1.109], [2.548, 4.951, 5.178], [7.872, 1.234, 12.211], [5.311, 0.41, 8.139], [10.05, 9.501, 1.423], [0.094, 8.318, 9.261], [3.091, 11.293, 1.376], [7.565, 12.124, 2.154], [7.126, 11.089, 6.081], [9.454, 4.007, 2.935], [11.119, 7.939, 11.969], [3.06, 12.376, 5.948], [1.675, 11.663, 13.21], [2.33, 1.044, 3.133], [1.087, 1.292, 7.465], [5.981, 2.566, 1.037], [7.396, 4.629, 6.427], [0.276, 3.576, 10.523], [0.627, 12.358, 10.184]]}}, "run_times": ["melt and quench on a learned NEP in LAMMPS, and an anneal on PET-MAD-S 1.6, 6 runs (100 atoms): 727 to 826 s each on 4 vCPUs (Intel Xeon).", "r²SCAN+rVV10 relaxation in VASP, 6 runs (100 atoms): 860 to 2,085 s each on 16 vCPUs (AMD EPYC).", "r²SCAN response to a field in VASP, 4 runs (100 atoms): 1,887 to 5,105 s each on 16 vCPUs (AMD EPYC).", "r²SCAN+rVV10 force constants in VASP, 4 runs (100 atoms): 487 to 1,047 s each on 16 vCPUs (AMD EPYC).", "r²SCAN+rVV10 elastic constants in VASP, 6 runs (100 atoms): 668 to 1,158 s each on 16 vCPUs (AMD EPYC).", "HSE06 levels in VASP, 4 runs (100 atoms): 201 to 338 s each on 16 vCPUs (AMD EPYC).", "r²SCAN optical spectrum in VASP, 4 runs (100 atoms): 419 to 631 s each on 16 vCPUs (AMD EPYC)."]}